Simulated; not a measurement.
{"formula": "Rb2SnBr4", "space_group": "Cmmm", "property": "refractive index and optical absorption", "method": {"name": "r²SCAN+rVV10 by independent particles, moved to HSE06's gap, without excitons, local fields, phonons or spin–orbit coupling", "program": "dft", "known_error": "In our tests on 54 crystals with direct gaps over 1.2 eV, it missed the refractive index measured below the gap by 3% on average, while Abbe numbers were about a quarter too high, and absorption near the edge was often only half the measured."}, "notes": ["The onsets share the error of HSE06's gap. In our tests on 31 oxides and halides of Zn, Cd, Ga, In, Ge, Sn or Sb, HSE06's gap was nearly always narrower than the measured one, by 0.55 eV on average.", "If this is a halide perovskite, its gap with the coupling is far too narrow: in our tests by 0.5 eV with germanium, and in static cubic cells by 1.1 to 2.1 with tin and 1.5 with lead.", "Coordinates of k are in the reciprocal axes of the conventional cell.", "The remaining notes are on the crystal's structure and ground state.", "The gap of a halide in r²SCAN+rVV10 is typically 25 to 35% too narrow, by our tests."], "caution": "Some of these results are doubtful; see the notes after them.", "structure": {"cell": {"a": 10.026, "b": 13.468, "c": 4.494}, "sites": [["Rb", "4e", 0.25, 0.25, 0], ["Sn", "2c", 0.5, 0, 0.5], ["Br", "4g", 0.2979, 0, 0], ["Br", "4j", 0, 0.279, 0.5]], "relaxed_in": "r²SCAN+rVV10", "starting_structure": "a calculated one from the Alexandria database"}, "values": {"refractive_index_at_long_wavelengths": 1.79, "electronic_permittivity": 3.22, "refractive_index_at_589_nm": 1.86, "refractive_index_at_589_nm_by_polarisation": {"along a": 1.83, "along b": 1.86, "along c": 1.89}, "birefringence_at_long_wavelengths": 0.05, "birefringence_at_589_nm": 0.058, "abbe_number": 16, "onset_of_direct_absorption_at_1_per_μm_eV": 3.71, "onset_above_band_gap_eV": 0.34, "onset_of_direct_absorption_at_10_per_μm_eV": 4.37, "direct_absorption_at_589_nm_per_μm": 0, "efficiency_of_an_ideal_solar_cell_0.5_μm_thick_by_direct_absorption_percent": 0.5}, "ground_state": {"method": "r²SCAN+rVV10", "program": "dft", "energy_above_hull_meV_per_atom": 63, "magnetic_order": "none"}, "notes_on_the_results": {"notes": ["Every transition is moved up by 0.51 eV, which makes the least direct gap 3.71 eV, as in HSE06. The band gap in HSE06 is 3.37 eV, and without phonons nothing is absorbed between the two.", "The transition across r²SCAN+rVV10's least direct gap, at a point near k = (0.67, 0, 0), is weak: its Kane energy 2|p|²/m is 0.64 eV, as a mean over polarisations (1.9 along a, 0.00 along b and 0.00 along c). The first transition at that point whose mean Kane energy is 1 eV or more lies 1.26 eV higher.", "Some polarisation reaches 1 per μm at 3.71 eV, and at 4.31 eV all of them do, a spread of 0.60 eV. By axis, it is first reached at 3.71 eV along a, 3.74 eV along b and 4.31 eV along c.", "Up to 11 eV, the mean ε₂, smoothed by 0.1 eV, has peaks of 0.66 at 3.9 eV, 5.1 at 4.8 eV and 8.0 at 6.4 eV.", "Spin–orbit coupling, which is left out, narrows the least direct gap by 0.07 eV, and may move the onsets by as much."]}, "run_times": {"this_property": ["HSE06 single point with band energies (7 atoms, 45 k-points, bands at 7 k-points): 40 s on 16 vCPUs (AMD EPYC 7R43).", "r²SCAN+rVV10 single point with independent-particle optics (7 atoms, 72 k-points, 36-point k-mesh for the optics, 81 bands, k·p interpolation between the k-points): 46 s on 4 vCPUs (Intel Xeon).", "r²SCAN+rVV10 single point with independent-particle optics (7 atoms, 72 k-points, 1 k-point for the optics, 20 empty bands): 40 s on 4 vCPUs (Intel Xeon).", "Together these used 16 vCPU-minutes."]}}